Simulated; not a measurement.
{"formula": "Zr5CSb3", "space_group": "P6_3/mcm", "property": "phonon-limited electrical resistivity", "method": {"name": "Harmonic phonons and their coupling to the electrons by linear response in r²SCAN, without spin–orbit coupling, and then the Boltzmann equation, whose result our own script scales to the converged plasma energy", "program": "dft", "known_error": "In our tests it gave 0.35 to 1.6 times the measured resistivities of 37 compounds, and typically 0.85 times."}, "notes": ["The mesh of phonons stands for a supercell 12 Å wide. The electrons' smearing of 0.4 eV, with which the phonons were calculated, can hide a weak charge-density wave. For the sums over the Fermi surface, the phonons and their coupling were interpolated onto a much denser mesh.", "The resistivity that is given without an axis is the inverse of the conductivity's mean over directions, the mean free path is a mean too, and the plasma energy a root mean square.", "In our tests on 20 superconductors, λ in r²SCAN was typically 1.5 times the value inferred from experiment."], "caution": "Some of these results are doubtful; see the notes after them.", "structure": {"cell": {"a": 8.406, "c": 5.871}, "sites": [["Zr", "4d", "1/3", "2/3", 0], ["Zr", "6g", 0.2202, 0, 0.25], ["C", "2b", 0, 0, 0], ["Sb", "6g", 0.5958, 0, 0.25]], "relaxed_in": "r²SCAN", "starting_structure": "a calculated one from the Materials Project"}, "values": {"resistivity_300K_microohm_cm": 160, "resistivity_by_axis_300K_microohm_cm": {"a": 240, "c": 95}, "resistivity_rise_300K_percent_per_K": 0.38, "resistivity_77K_microohm_cm": 24, "resistivity_of_8nm_wire_along_best_of_three_axes_300K_microohm_cm": 110, "current_weighted_mean_free_path_300K_nm": 1.9, "drude_lifetime_300K_fs": 6.2, "electronic_thermal_conductivity_by_wiedemann_franz_300K_W_per_m_K": 4.6, "plasma_energy_eV": 2.2, "plasma_energy_by_axis_eV": {"a": 1.9, "c": 2.8}, "root_mean_square_fermi_speed_1e6_m_per_s": 0.24, "states_of_both_spins_at_fermi_level_per_eV_per_atom": 0.66, "electron_phonon_coupling_lambda": 0.7, "transport_electron_phonon_coupling": 0.72, "phonon_energy_below_which_half_of_the_transport_coupling_lies_meV": 15, "phonon_energy_below_which_half_of_the_resistivity_at_77K_lies_meV": 13}, "ground_state": {"method": "r²SCAN", "program": "dft", "energy_above_hull_meV_per_atom": 0, "magnetic_order": "none"}, "notes_on_the_results": {"notes": ["In μΩ cm, the resistivity is 1207 times the transport coupling, λ_tr, over the square of the plasma energy in eV, times 0.93 for how fully 300 K excites the phonons, and times 0.98 for the rest: the current favours the states that scatter least, and the bands change within kT of the Fermi level. The rise with temperature and the value at 77 K are by Ziman's formula, which at 77 K lay 10 to 80% above the full Boltzmann equation in our tests.", "The mean free path is so short that a real crystal's resistivity would begin to saturate, below the value given. The wire is a square one along c, the best of three directions at right angles, whose walls scatter every electron diffusely. Wires in other directions may differ: in our two tests on cubic metals, they gave up to 7% more in NiAl, and about twice as much in ReO₃.", "The mean free path isn't scaled to the converged plasma energy, and its convergence with the mesh for the Fermi surface wasn't checked. With an eighth of the points on the mesh for the Fermi surface, the resistivity comes out 1% lower, and the wire's differs by 1%. The full mesh's density of states is within 3% of the converged one. The phonons' own mesh wasn't refined."]}, "run_times": {"this_property": ["r²SCAN single point (18 atoms, 36 k-points): 16 s on 4 vCPUs (Intel Xeon).", "r²SCAN single point (18 atoms, 324 k-points): 16 s on 16 vCPUs (Intel Xeon).", "r²SCAN relaxation (18 atoms, 175 k-points, 2 steps): 12 s on 16 vCPUs (Intel Xeon).", "r²SCAN DFPT electron–phonon coupling with its ground state, Boltzmann resistivity and Eliashberg equations (18 atoms, 6×6×6 k-mesh, 2×2×2 q-mesh, 14×14×14 fine k- and q-mesh): 23 min on 60 vCPUs (Intel Xeon).", "Together these used 23 vCPU-hours."]}}